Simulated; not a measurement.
{"formula": "Na2Ba2UO2S4", "space_group": "P-1", "property": "point defect", "of": {"defect": "Ni on U's site"}, "method": {"name": "r²SCAN supercell at one k-point, searched from several starting structures in PBEsol, corrected for its size, and set against HSE06's band edges", "program": "VASP 6.6.1, with our DFT code for the band edges and the permittivity, and pydefect 0.10.1 for the correction", "known_error": "Twenty-nine levels of Ti to Cu, nearly all in tetrahedral semiconductors, were 0.2 eV from measured ones on average, but both in gaps of over 3.5 eV were 0.8 too high; formation energies were 0.5 eV off for Schottky and Frenkel pairs, nearly all in halides, and a like calculation of neutral oxygen vacancies was 0.8 eV off."}, "notes": ["Charges from +4 to −4 were calculated, in a supercell of 55 atoms whose images lie 10.6 Å apart. There, at one mean-value k-point, away from Γ, VASP relaxed 49 defect structures with PBEsol, and then, with r²SCAN, the best at each charge that the defect held. A relaxation stops, often at its first step in the second functional, once it is predicted to gain under 4 meV more in the first or 8 meV in the second, and that gain is counted. One that runs out of steps may have up to 50 meV left. The size correction (after Kumagai and Oba) uses a static permittivity of 10.6 to 15.3 by axis.", "The band edges are HSE06's, by our DFT code, 2.6 eV apart. Aligned by the mean electrostatic potential, HSE06's valence-band top lies 0.34 eV below r²SCAN's, and its conduction-band bottom 0.79 eV above r²SCAN's, whose gap is 1.42 eV with the supercell's settings. These values leave out spin–orbit coupling, which narrows the ground state's gap by 0.07 eV. Unless it is said below, a deep level stays put while those edges move, so its depth changes by that edge's shift.", "Only the nearest neighbours are listed, so longer bonds may be left out.", "The remaining notes are on the crystal's structure and ground state.", "The gap in r²SCAN is typically 20 to 30% too narrow, by our tests."], "caution": "Some of these results are doubtful; see the notes after them.", "values": {"stable_charges": null, "transition_levels": null, "formation_energy_with_fermi_level_at_valence_band_top_eV": null, "formation_energy_with_fermi_level_in_mid_gap_eV": null}, "structure": {"cell": {"a": 6.394, "b": 6.744, "c": 6.793, "alpha": 81.21, "beta": 67.13, "gamma": 72.77}, "sites": [["Na", "2i", 0.1291, 0.4063, 0.2104], ["Ba", "2i", 0.4187, 0.8095, 0.3247], ["U", "1a", 0, 0, 0], ["O", "2i", 0.2353, 0.0845, 0.0445], ["S", "2i", 0.1016, 0.1988, 0.6177], ["S", "2i", 0.319, 0.6576, 0.8196]], "relaxed_in": "r²SCAN", "starting_structure": "a measured one from the Crystallography Open Database"}, "ground_state": {"method": "r²SCAN", "program": "our DFT code", "energy_above_hull_meV_per_atom": 0, "magnetic_order": "none"}, "notes_on_the_results": {"notes": ["The defect's levels aren't settled, since at a charge of −4 a run didn't finish or didn't settle.", "The study goes on without counting those runs of the defect, so none of the numbers below is settled. As the Fermi level rises through the gap, the defect's charge goes from +2 to +1, then −2, then −3. (+2/+1) lies 0.75 eV above the valence-band top and 1.80 eV below the conduction-band bottom. (+1/−2) lies 1.61 eV above the valence-band top and 0.95 eV below the conduction-band bottom. It takes more than one electron at once (negative U), and there the charge 0 lies 0.76 eV higher and −1 lies 0.16 eV higher. (−2/−3) lies 1.82 eV above the valence-band top and 0.73 eV below the conduction-band bottom.", "At a charge of −3, with three unpaired electrons and 66% of the atoms' spin on one Ni, it has 2 O at 1.83 Å and 2 S at 2.36 Å, where U had 2 O at 1.90 Å and 4 S at 2.67 Å (of which 2 S are now 3.46 to 3.55 Å away), and lies 0.6 Å off the site. At a charge of −2, it has 2 O at 1.90 Å and 4 S at 2.44 to 2.48 Å, where U had 2 O at 1.90 Å and 4 S at 2.67 Å. At a charge of +1, with one unpaired electron and 73% of the atoms' spin on one Ni, it has 2 O at 1.80 to 1.94 Å and 3 S at 2.19 to 2.33 Å, where U had 2 O at 1.90 Å and 4 S at 2.67 Å (of which 1 S is now 3.03 Å away), and lies 0.5 Å off the site, and one S atom has moved 1.5 Å towards the defect's site, and one O and one S have formed a bond of 1.67 Å. At a charge of +2, it has 2 O at 1.82 to 1.96 Å and 4 S at 2.19 to 2.39 Å, where U had 2 O at 1.90 Å and 4 S at 2.67 Å, and lies 0.4 Å off the site, and one S atom has moved 1.1 Å towards the defect's site, and one O and one S have formed a bond of 1.65 Å.", "Formation energy, not settled: 4.41 eV with the Fermi level in mid-gap (2.38 eV at the valence-band top and 2.12 eV at the conduction-band bottom), under the conditions of growth that favour the defect most, with chemical potentials, counted from the elements at 0 K, of −0.49 eV for Ni and −6.57 eV for U, in equilibrium with solid BaS from the Materials Project, solid Na₂SO₄ from the Materials Project, solid NiS and solid Na₂NiS₂ (structure by analogy).", "At a charge of −2 the defect can capture a hole from the valence-band top, which frees 1.45 eV. Its luminescence isn't settled, since its levels aren't, so these numbers are only for information. The atoms then move, by 2.8 amu^½ Å in mass-weighted distance, and give 0.50 eV to phonons, so the emission peaks at 0.95 eV. Of that relaxation, 0.24 eV is the correction for the cell's size, mostly for the ions' polarisation beyond it. The motion and its forces are only those within the cell. By the forces that set off that motion, the phonons' mean energy is 39 meV, and so the Huang–Rhys factor is 13. That makes the band 0.33 eV wide at half its height in the cold, and 0.41 eV at 300 K. The two states' parabolas cross 0.44 eV up, which is the classical barrier to capture without light. Any error in HSE06's gap passes into these energies. This capture is at the level (−1/−2), 1.45 eV above the valence-band top and 1.11 eV below the conduction-band bottom. That isn't among the levels above, since the state at a charge of −1 misses being stable by 0.16 eV where it comes nearest. In that state, with one unpaired electron and 78% of the atoms' spin on two O and one Ni, it has 2 O at 1.82 Å and 4 S at 2.41 to 2.47 Å, where U had 2 O at 1.90 Å and 4 S at 2.67 Å.", "At a charge of −2 and −4 at least one starting structure didn't settle, or rearranged the whole cell, and is left out. Where Ni has a partly filled d or f shell, its levels are less sure, since r²SCAN misplaces such a shell. The spin isn't settled, since with three unpaired electrons the charge of +1 lies only about 0.12 eV higher than with one; and with two unpaired electrons the charge of −2 lies only about 0.03 eV higher than with none; and with one unpaired electron the charge of −3 lies only about 0.01 eV higher than with three. At a charge of −4 a state with two unpaired electrons lay lowest in PBEsol, but had some of its charge in a band. So the one that was kept, with no unpaired electrons, may be an excited state, and that charge more stable than it seems. Much of the conduction-band bottom lies on U, whose 5f levels r²SCAN misplaces, so the defect's levels are less sure than usual."]}, "run_times": {"this_property": ["Our DFT code, r²SCAN single point (11 atoms, 36 k-points): 7 s on 4 vCPUs (AMD EPYC).", "Our DFT code, HSE06 single point with band energies (11 atoms, 75 k-points, bands at 4 k-points): 3.0 min on 32 vCPUs (AMD EPYC).", "Our DFT code, r²SCAN single point with band energies (11 atoms, 80 k-points, bands at 4 k-points): 20 s on 4 vCPUs (AMD EPYC).", "Our DFT code, r²SCAN DFPT Γ-point phonons, permittivity and Born charges with their ground state (11 atoms, 120 k-points, 288-point k-mesh for the field's response in a reduced basis, 8×8×8 k-mesh for the sum of the electric susceptibility): 7.3 min on 16 vCPUs (AMD EPYC).", "pydefect, finite-size charge corrections, 64 runs: 1 to 3 s each on 4 vCPUs, summing to 2.2 min.", "Its runs, timed or not, include those on the perfect crystal, and any on an element, but not those behind its hull of competing phases."]}}